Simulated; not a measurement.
{"formula": "SnNb2O6", "space_group": "C2/c", "property": "point defect", "of": {"defect": "Sn on Nb's site"}, "method": {"name": "r²SCAN supercell at one k-point, searched from several starting structures in PBEsol, relaxed in VASP, given its energies by single points in our DFT code, corrected for its size, and set against HSE06's band edges", "program": "VASP 6.6.1 for the supercells' structures, with our DFT code for their energies, our DFT code for the band edges and the permittivity, and pydefect 0.10.1 for the correction", "known_error": "This sort of defect wasn't checked systematically, but donors' levels deeper than 0.1 eV were 0.4 eV from measured ones on average, and anion vacancies' 0.6 eV, and localised holes were up to 0.8 eV too deep; formation energies were 0.5 eV off for Schottky and Frenkel pairs, nearly all in halides, and a like calculation of neutral oxygen vacancies was 0.8 eV off. All those tests but the oxygen vacancies' had VASP's energies for the supercells, and not our DFT code's. The cells weren't relaxed again in our DFT code, which would usually change the energies only slightly."}, "notes": ["Charges from +1 to −1 were calculated, in a supercell of 72 atoms whose images lie 10.4 Å apart. There, at one mean-value k-point, away from Γ, VASP relaxed eight defect structures with PBEsol, and then, with r²SCAN, the best at each charge that the defect held. A relaxation stops, often at its first step in the second functional, once it is predicted to gain under 4 meV more in the first or 8 meV in the second, and that gain is counted. One that runs out of steps may have up to 50 meV left. The size correction (after Kumagai and Oba) uses a static permittivity of 20 to over 200 by axis.", "Only the nearest neighbours are listed, so longer bonds may be left out. In such a compound of Nb, HSE06's gap may be too wide as well as too narrow, and the levels' depths err with it. The edges' error also passes into the formation energies of charged states, and of those with a shallow or localised carrier.", "The remaining notes are on the crystal's structure and ground state.", "The gap in r²SCAN is typically 20 to 30% too narrow, by our tests."], "caution": "Some of these results are doubtful; see the notes after them.", "values": {"host_band_gap_eV": 2.5, "stable_charges": [0, -1], "further_charges_may_be_stable": true, "transition_levels": [{"charges": "0/-1", "above_valence_band_eV": 0.41, "below_conduction_band_eV": 2.1, "kind": "hole localised at the defect"}], "formation_energy_with_fermi_level_at_valence_band_top_eV": {"0": 1.53, "-1": 1.94}, "formation_energy_with_fermi_level_in_mid_gap_eV": 0.69, "growth_for_these_energies": {"favours_the_defect": "most", "chemical_potentials_from_elements_at_0_K_eV": {"Sn": 0.0, "Nb": -3.23}, "in_equilibrium_with": ["solid SnO₂ from the Materials Project"]}, "opposite_growth": {"chemical_potentials_from_elements_at_0_K_eV": {"Sn": 0.0, "Nb": -2.46}, "in_equilibrium_with": ["elemental Sn", "solid Nb₂O₅ from the Materials Project"], "adds_to_formation_energy_eV": 0.77}, "unpaired_electrons": {"0": 1, "-1": 0}}, "structure": {"cell": {"a": 17.168, "b": 4.892, "c": 5.586, "beta": 91.4}, "sites": [["Sn", "4e", 0, 0.2273, 0.25], ["Nb", "8f", 0.1699, 0.2407, 0.6749], ["O", "8f", 0.0729, 0.0804, 0.5931], ["O", "8f", 0.1435, 0.4605, 0.9267], ["O", "8f", 0.2192, 0.0607, 0.3508]], "relaxed_in": "r²SCAN", "starting_structure": "a measured one from the Crystallography Open Database"}, "ground_state": {"method": "r²SCAN", "program": "our DFT code", "energy_above_hull_meV_per_atom": 0, "magnetic_order": "none"}, "notes_on_the_results": {"notes": ["Aligned by the mean electrostatic potential, HSE06's valence-band top lies 0.28 eV below r²SCAN's, and its conduction-band bottom 0.34 eV above r²SCAN's, whose gap is 1.89 eV with the supercell's settings. These values leave out spin–orbit coupling, which hardly changes the ground state's gap. Unless it is said below, a deep level stays put while those edges move, so its depth changes by that edge's shift.", "The formation energies and levels are from single points in our DFT code with r²SCAN, at the same k-point, on the structures that VASP relaxed: the perfect cell's and the defect's at charges of +1, 0 and −1, and also as the trapped hole distorts it. The elements' energies are our DFT code's too, as the chemical potentials are. The structures, the spins, the orbitals that decide which states count and the relaxation that follows a capture are VASP's. So are r²SCAN's own gap and band edges above, and the energy by which the perfect crystal traps a carrier, which therefore compares only roughly with the energies here.", "At the level (0/−1) the hole is localised on a single Sn (one with 4 O neighbours). Its energy is taken from the orbital that it empties, in the distorted cell with that orbital filled, since r²SCAN would spread it out, and moves with the valence-band top from r²SCAN to HSE06. In our tests holes that spread this far over their neighbours came out 0.2 to 0.3 eV too deep in a cell of the usual size. It isn't known whether the defect can turn positive, since no starting structure put a second hole into the first one's distortion.", "At a charge of −1, it has 6 O at 2.00 to 2.13 Å, where Nb had 6 O at 1.84 to 2.20 Å. At a charge of 0 the defect has the localised hole. 39% of its orbital is on one Sn, with 10% on one O nearby. The Sn's 4 bonds to O, of 2.17 to 2.50 Å, shorten by between 0.06 and 0.23 Å. The Sn moves 0.22 Å relative to those neighbours.", "The following capture's numbers are only for information, and aren't settled, since the carrier is loosely trapped, and in GaN such a one's emission came out 0.8 eV too low. At a charge of 0 the defect can capture an electron from the conduction-band bottom, which frees 2.10 eV. The atoms then move, by 2.6 amu^½ Å in mass-weighted distance, and give 0.66 eV to phonons, so the emission peaks at 1.44 eV. Of that relaxation, 0.25 eV is the correction for the cell's size, mostly for the ions' polarisation beyond it. The motion and its forces are only those within the cell. By the forces that set off that motion, the phonons' mean energy is 58 meV, and so the Huang–Rhys factor is 11. That makes the band 0.46 eV wide at half its height in the cold, and 0.51 eV at 300 K. The two states' parabolas cross 0.78 eV up, which is the classical barrier to capture without light. Any error in HSE06's gap passes into these energies.", "By this method a hole also traps itself in the perfect crystal, by perhaps 0.26 eV, so no more than the rest of its depth binds it to the defect.", "With the Fermi level at the valence-band top, the formation energy is 4.26 eV at a charge of +1. By these runs that charge is never stable, and in a larger cell the defect may not keep it.", "O₂ is taken as no richer than at 1000 K and 1 bar, and all else is at 0 K. With the Fermi level less than 0.56 eV below the conduction-band bottom its energy is below zero, so it would form until it had pushed the Fermi level back."]}, "run_times": {"this_property": ["Our DFT code, r²SCAN single point, 6 runs: from 10 s (18 atoms, 36 k-points) to 70 s (72 atoms, 1 k-point, charged cell) on 4 vCPUs (Intel Xeon), summing to 3.4 min.", "Our DFT code, HSE06 single point with band energies (18 atoms, 36 k-points, bands at 3 k-points): 58 s on 16 vCPUs (AMD EPYC).", "Our DFT code, r²SCAN single point with band energies, 2 runs (18 atoms, 100 k-points): 18 s (bands at 4 k-points) and 35 s (bands at 14 k-points) on 4 vCPUs.", "Our DFT code, r²SCAN DFPT Γ-point phonons, permittivity and Born charges with their ground state (18 atoms, 72 k-points, 72-point k-mesh for the density and further k-points of its own for the field's response): 53 s on 16 vCPUs (Intel Xeon).", "Our DFT code, r²SCAN DFPT Γ-point phonons with their ground state (18 atoms, 270 k-points): 3.0 min on 16 vCPUs (Intel Xeon).", "pydefect, finite-size charge corrections, 16 runs: 2 to 4 s each on 4 vCPUs, summing to 36 s.", "Its runs, timed or not, include those on the perfect crystal, and any on an element, but not those behind its hull of competing phases."]}}